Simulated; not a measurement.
{"formula": "Sr2OBrCl", "space_group": "C2/m", "property": "orbital make-up of the electronic states", "method": {"name": "r²SCAN+rVV10, with Löwdin's projections of the states", "program": "our DFT code", "known_error": "In our tests on 61 crystals, our DFT code and VASP agreed within 0.05 eV on a centre and 1 point on a share nine times in ten, but another choice of orbitals often changes a share by 10 to 60% of itself, and typically moves a centre by 0.1 eV, or by 0.3 for an early metal's d and 0.7 for a metal's p."}, "notes": ["Our DFT code projects the states on free atoms' orbitals, made orthogonal by Löwdin's method, and our own script averages over energy, so counts and shares are approximate.", "A shell's centre is the mean energy of the middle 80% of its filled states, over all its element's atoms, and its marks are the means around their 10% and 90% points. Its count includes its share of the bonds, so a formally empty shell has one too.", "What a shell has below the lowest energy that is counted, as in the 2s bands of N, O and F, is left out, so its count can be short.", "Energies are from the valence-band top, and states are counted down to −12 eV. A shell may have gaps between its marks, so its centre is a mean and needn't be a level. Weight in a distant band can pull a mark far out, and the centre too.", "The shares of the highest filled and the lowest empty state are means over any states that are degenerate with them. Those within 0.3 eV can differ, since a flatter band nearby can outweigh that state.", "The rest of the states lies in shells that aren't named, such as most elements' outer s, or in no orbital, as between the atoms. At the lowest empty state it is so large that the named shells are a poor description. Most metals' empty p shells aren't projected on, so their neighbours' counts and shares take in part of that weight.", "The empty d shell of Sr is projected on for the shares, and not for the counts.", "The d shell of Sr is wide enough to take in part of the neighbours' states, so its weight in the filled states can be too high.", "These states are calculated without spin–orbit coupling, which would split Br 4p.", "The remaining notes are on the crystal's structure and ground state.", "The gap in r²SCAN+rVV10 is typically 20 to 30% too narrow, by our tests."], "structure": {"cell": {"a": 15.252, "b": 4.113, "c": 10.916, "beta": 129.15}, "sites": [["Sr", "4i", 0.0183, 0, 0.3342], ["Sr", "4i", 0.318, 0, 0.9467], ["O", "4i", 0.1455, 0, 0.913], ["Br", "4i", 0.353, 0, 0.3614], ["Cl", "4i", 0.4125, 0, 0.7715]], "relaxed_in": "r²SCAN+rVV10", "starting_structure": "a calculated one from the Alexandria database"}, "values": {"filled_shells": {"O 2p": {"electrons_per_atom": 5.4, "centre_eV": -0.34, "lower_mark_eV": -0.7, "upper_mark_eV": -0.1}, "Br 4p": {"electrons_per_atom": 5.7, "centre_eV": -2.33, "lower_mark_eV": -3.2, "upper_mark_eV": -1.4}, "Cl 3p": {"electrons_per_atom": 5.8, "centre_eV": -2.68, "lower_mark_eV": -3.2, "upper_mark_eV": -2.1}}, "shares_within_0.3_eV_of_the_valence_band_top_percent": {"O 2p": 82, "Sr 4d": 10, "Br 4p": 3, "Cl 3p": 2, "the rest": 3}, "shares_within_0.3_eV_of_the_conduction_band_bottom_percent": {"Sr 4d": 71, "Cl 3p": 2, "Br 4p": 1, "O 2p": 1, "the rest": 26}, "shares_of_the_highest_filled_state_percent": {"O 2p": 85, "Sr 4d": 6, "Br 4p": 4, "Cl 3p": 1, "the rest": 4}, "shares_of_the_lowest_empty_state_percent": {"Sr 4d": 10, "Br 4p": 1, "the rest": 89}}, "ground_state": {"method": "r²SCAN+rVV10", "program": "our DFT code", "energy_above_hull_meV_per_atom": 71, "magnetic_order": "none"}, "run_times": {"this_property": ["Our DFT code, r²SCAN+rVV10 single point with density of states, 2 runs (10 atoms, 7×7×7 k-mesh, 15×15×15 k-mesh for the density of states): 88 s to 2.2 min each on 16 vCPUs (Intel Xeon).", "Of these, the runs added for the analysis of the shells (methods run: r²SCAN+rVV10) used 35 vCPU-minutes.", "Of these, the runs added for the analysis of the band edges (methods run: r²SCAN+rVV10) used 23 vCPU-minutes.", "A calculation may also rest on runs that weren't added for it."]}}